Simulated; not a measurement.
{"formula": "Sc4In2O9", "space_group": "P-3c1", "property": "point defect", "of": {"defect": "Zr on Sc's site", "site": ["Sc", "4d", "1/3", "2/3", 0.022]}, "method": {"name": "r²SCAN supercell at one k-point, searched from several starting structures in PBEsol, corrected for its size, and set against HSE06's band edges", "program": "VASP 6.6.1, with our DFT code for the band edges and the permittivity, and pydefect 0.10.1 for the correction"}, "notes": ["Charges from +1 to −1 were calculated, in a supercell of 120 atoms whose images lie 10.8 Å apart. There, at one mean-value k-point, away from Γ, VASP relaxed twelve defect structures with PBEsol, and then, with r²SCAN, the best at each charge that the defect held. A relaxation stops, often at its first step in the second functional, once it is predicted to gain under 4 meV more in the first or 8 meV in the second, and that gain is counted. One that runs out of steps may have up to 50 meV left. The size correction (after Kumagai and Oba) uses a static permittivity of 15.8 to 17.3 by axis. Of two sites it is on the one that is lowest at a charge of +1, by 0.08 eV in PBEsol. Its other charges were started only there, and on another site its levels may differ.", "Where Zr has a partly filled d or f shell, its levels are less sure, since r²SCAN misplaces such a shell.", "Each charge's spin was chosen at a k-point that splits degenerate levels, and in PBEsol unless another came close there, so a higher one may be the true one. Only the nearest neighbours are listed, so longer bonds may be left out. HSE06 often makes so wide a gap too narrow, by a few tenths of an eV or, in the widest, by over 2 eV, so levels may lie further from one edge or both than is given, and one just inside the true gap may be missed. The edges' error also passes into the formation energies of charged states, and of those with a shallow or localised carrier.", "The remaining notes are on the crystal's structure and ground state.", "The gap in r²SCAN is typically 20 to 30% too narrow, by our tests."], "caution": "Some of these results are doubtful; see the notes after them.", "structure": {"cell": {"a": 5.382, "c": 14.412}, "sites": [["Sc", "4d", "1/3", "2/3", 0.022], ["Sc", "4d", "1/3", "2/3", 0.3116], ["In", "4c", 0, 0, 0.1426], ["O", "6f", 0.3069, 0, 0.25], ["O", "12g", 0.0339, 0.3764, 0.9177]], "relaxed_in": "r²SCAN", "starting_structure": "a calculated one from the Alexandria database"}, "values": {"host_band_gap_eV": 5.43, "stable_charges": null, "transition_levels": [{"charges": "+1/0", "above_valence_band_eV": null, "below_conduction_band_eV": null}, {"charges": "0/-1", "above_valence_band_eV": null, "below_conduction_band_eV": null}], "formation_energy_with_fermi_level_at_valence_band_top_eV": {"+1": -3.17, "0": null, "-1": 6.77}, "formation_energy_with_fermi_level_in_mid_gap_eV": -0.46, "growth_for_these_energies": {"favours_the_defect": "most", "chemical_potentials_from_elements_at_0_K_eV": {"Zr": -5.09, "Sc": -5.04}, "in_equilibrium_with": ["the phases into which the crystal would decompose, in its place", "solid In₂O₃ from the Materials Project", "solid Sc₂O₃ from the Materials Project", "solid InO from Alexandria", "solid ZrO₂ from the Materials Project"]}, "unpaired_electrons": {"+1": 0, "0": 1, "-1": 0}}, "ground_state": {"method": "r²SCAN", "program": "our DFT code", "energy_above_hull_meV_per_atom": 45, "magnetic_order": "none"}, "notes_on_the_results": {"notes": ["Aligned by the mean electrostatic potential, HSE06's valence-band top lies 0.68 eV below r²SCAN's, and its conduction-band bottom 0.30 eV above r²SCAN's, whose gap is 4.44 eV with the supercell's settings. Unless it is said below, a deep level stays put while those edges move, so its depth changes by that edge's shift.", "The charges' crossing (+1/−1) lies 4.97 eV above the valence-band top.", "At a charge of +1, it has 6 O at 2.05 to 2.17 Å, where Sc had 6 O at 2.06 to 2.19 Å. At a charge of −1, it has 6 O at 1.96 to 2.21 Å, where Sc had 6 O at 2.06 to 2.19 Å. At a charge of 0 the defect has the localised electron. 43% of its orbital is on one In, with 26% in all on three O nearby. The In's 6 bonds to O, of 2.12 to 2.26 Å, lengthen by between 0.11 and 0.19 Å. The In moves 0.19 Å relative to those neighbours.", "These energies put the crystal 45 meV per atom above its competing phases of other formulas, so it is taken as level with them, which narrows the chemical potentials' range or fixes them.", "The following capture's numbers are only for information, and aren't settled, since the energy of one of its two charges isn't. At a charge of 0 the defect can capture a hole from the valence-band top, which frees 4.87 eV. The atoms then move, by 2.6 amu^½ Å in mass-weighted distance, and give 1.31 eV to phonons, so the emission peaks at 3.55 eV. Of that relaxation, 0.26 eV is the correction for the cell's size, mostly for the ions' polarisation beyond it. The motion and its forces are only those within the cell. By the forces that set off that motion, the phonons' mean energy is 59 meV, and so the Huang–Rhys factor is 22. That makes the band 0.66 eV wide at half its height in the cold, and 0.73 eV at 300 K. The two states' parabolas cross 2.4 eV up, which is the classical barrier to capture without light. Any error in HSE06's gap passes into these energies.", "At a charge of 0 the electron is loosely trapped. In our tests such ones came out up to 1.1 eV deeper than in HSE06, so that charge's energy and levels aren't settled.", "These numbers aren't settled, and are only for information. The charges that came out stable are +1, 0 and −1. With the Fermi level at the valence-band top, the formation energy came out at 1.69 eV at a charge of 0. A localised carrier's energy is from an orbital of the distorted cell without it, and moves with its band edge from r²SCAN to HSE06. Counted from the valence-band top, the runs put the level (+1/0) at 4.87 eV and the level (0/−1) at 5.08 eV.", "O₂ is taken as no richer than at 1000 K and 1 bar, and all else is at 0 K. With the Fermi level less than 3.17 eV above the valence-band top its energy is below zero, so it would form until it had pushed the Fermi level back."], "on_the_method": {"known_error": "Twenty donors' levels were 0.15 eV from measured ones on average, but the seven deeper than 0.1 eV were 0.4 off and the worst 1.4; formation energies were 0.5 eV off for Schottky and Frenkel pairs, nearly all in halides, and a like calculation of neutral oxygen vacancies was 0.8 eV off."}}, "run_times": {"this_property": ["Our DFT code, r²SCAN single point (30 atoms, 36 k-points): 14 s on 4 vCPUs (Intel Xeon).", "Our DFT code, HSE06 single point (30 atoms, 36 k-points): 87 s on 16 vCPUs (AMD EPYC).", "Our DFT code, r²SCAN single point with band energies (30 atoms, 72 k-points, bands at 4 k-points): 19 s on 4 vCPUs (AMD EPYC).", "Our DFT code, r²SCAN DFPT Γ-point phonons, permittivity and Born charges with their ground state (30 atoms, 36 k-points, further k-points of its own for the field's response): 64 s on 16 vCPUs (AMD EPYC).", "pydefect, finite-size charge corrections, 17 runs: 2 to 3 s each on 4 vCPUs, summing to 43 s.", "Its runs, timed or not, include those on the perfect crystal, and any on an element, but not those behind its hull of competing phases."]}}